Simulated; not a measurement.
{"formula": "Rh6Zn5Si", "space_group": "Immm", "property": "surface energy and work function", "of": {"face": "(0 1 1)", "terminations": ["Zn, with Rh at 0.53 Å, Zn at 0.89 Å and Rh at 1.43 Å beneath it as cut", "Rh, with Zn at 0.37 Å beneath it as cut"]}, "method": {"name": "r²SCAN on a slab", "program": "dft", "known_error": "In our r²SCAN tests, work functions were 0.2 eV too low on average and up to 0.7 (37 faces of 16 crystals), and five elements' mean surface energies within 21% of measurement; compounds' are untested."}, "notes": ["The surface stress is rough: in our test on one face of a metal, it went from 0.8 to 1.9 N/m with the mesh and the thickness.", "The cut breaks 41.1 Rh–Zn (2.54 to 2.63 Å), 13.7 Rh–Rh (3.08 Å) and 13.7 Zn–Zn (2.95 to 2.99 Å) bonds per nm², for the two new faces together.", "The slab's two sides differ, so its energy and stress are their means, and any pair of numbers is in the order of the terminations.", "The slab is bare and stoichiometric. A learned potential (PET-OMat) chose its cut and starting positions, from which r²SCAN relaxed it, with its middle held. A reconstruction may have been missed, and no other thickness was tried."], "values": {"mean_surface_energy_J_per_m2": 2.14, "work_function_eV": [4.26, 4.36], "mean_tensile_surface_stress_averaged_over_directions_N_per_m": 1.5, "outer_atoms_move_out_from_slab_middle_A": [{"Zn": -0.04}, {"Rh": -0.19}]}, "structure": {"cell": {"a": 4.191, "b": 5.974, "c": 12.57}, "sites": [["Rh", "4g", 0, 0.2652, 0], ["Rh", "8l", 0, 0.2418, 0.3397], ["Zn", "2b", 0, 0.5, 0.5], ["Zn", "4i", 0, 0, 0.1657], ["Zn", "4j", 0.5, 0, 0.3244], ["Si", "2c", 0.5, 0.5, 0]], "relaxed_in": "r²SCAN", "starting_structure": "a guess, made by putting other elements into another crystal's structure, and relaxing or resizing it with learned potentials", "slab": {"atoms": 24, "thickness_A": 10.8, "surface_cell": {"a": 4.19, "b": 7.27, "gamma": 73.2}}}, "ground_state": {"method": "r²SCAN", "program": "dft", "energy_above_hull_meV_per_atom": 0, "magnetic_order": "none"}, "notes_on_the_results": {"notes": ["Another cut of this face gives 2.12 J/m²."]}, "run_times": {"this_property": ["The learned potential PET-OMat, first guess at the structure, which DFT may not use (12 atoms): 8 s on 4 vCPUs (AMD EPYC).", "The learned potential PET-OMat, screening and relaxations of candidate slabs, 3 runs (at most 112 atoms): from 18 s (1 face) to 3.6 min (15 faces) on 16 vCPUs (AMD EPYC), summing to 4.8 min.", "r²SCAN relaxation in a fixed cell, 4 runs (cell with vacuum): from 17 s (24 atoms, 63 k-points, 4 steps) to 63 s (48 atoms, 27 k-points, 5 steps) on 16 vCPUs, summing to 2.2 min.", "r²SCAN single point, 8 runs: from 15 s (24 atoms, 130 k-points, cell with vacuum) to 3.0 min (24 atoms, 104 k-points, cell with vacuum) on 16 vCPUs, summing to 9.4 min.", "Together these used 4.4 vCPU-hours.", "These runs were for 4 cuts of its faces together."]}}